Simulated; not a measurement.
{"formula": "YRh3Al2", "space_group": "P6/mmm", "property": "relaxed structure and formation energy", "method": {"name": "r²SCAN", "program": "dft", "known_error": "On alloys and other crystals with few anions or none in our tests, it missed measured formation enthalpies by 0.05 eV per atom and volumes by 1.5% on average. Its competing phases and elements may have used any of our builds. Put on one zero, their energies agreed within 0.13 meV per atom in nine of ten, but about one magnetic run in fifty ended in another state."}, "notes": ["A learned potential took the relaxation's first steps, and DFT finished it. No distortion of lower symmetry was looked for, except any that an order of spins or orbitals brings, so the crystal may be unstable against one.", "The hull is built from a list of measured and predicted phases of these elements, in the same method. Most of those were relaxed by a learned potential and then loosely by DFT, which in a few left the potential's cell as it was.", "In our tests the cohesive energies of 22 transition metals missed by 0.4 eV per atom on average, and a compound carries its elements' errors in proportion.", "The states at the Fermi level are averaged over about 0.1 eV.", "The formation energy is relative to hcp Y (ferromagnetic in r²SCAN, unlike the real metal; the moments lower that metal by about 40 meV per Y atom), fcc Rh and fcc Al.", "Our list of phases has no other structure of this formula, so none was compared."], "structure": {"cell": {"a": 5.589, "c": 3.706}, "sites": [["Y", "1a", 0, 0, 0], ["Rh", "3g", 0.5, 0, 0.5], ["Al", "2c", "1/3", "2/3", 0]], "relaxed_in": "r²SCAN", "before_relaxation": {"source": "a calculated one from the Alexandria database", "space_group": "P6/mmm", "cell": {"a": 5.599, "c": 3.77}, "sites": [["Y", "1a", 0, 0, 0], ["Rh", "3g", 0.5, 0, 0.5], ["Al", "2c", "1/3", "2/3", 0]]}}, "values": {"formation_energy_eV_per_atom": -0.945, "energy_above_hull_meV_per_atom": 124, "cohesive_energy_eV_per_atom": 5.55, "band_gap_eV": 0.0, "states_at_fermi_level_per_eV_per_atom": 0.47, "unenhanced_sommerfeld_coefficient_mJ_per_K2_per_mol_of_atoms": 1.12, "density_g_per_cm3": 7.48, "volume_Å3_per_atom": 16.71, "magnetic_order": "none", "dimensions_of_bonding": 3, "is_polar": false, "nearest_neighbours_Å": {"Rh–Al": 2.46, "Y–Al": 3.23}, "neighbours": {"Y": "6 Al at 3.23 Å, 12 Rh at 3.35 Å and 2 Y at 3.71 Å", "Rh": "4 Al at 2.46 Å, 4 Rh at 2.79 Å and 4 Y at 3.35 Å", "Al": "6 Rh at 2.46 Å, 3 Y at 3.23 Å and 3 Al at 3.23 Å"}, "lowest_mixture_of_other_formulas": [{"formula": "RhAl", "space_group": "Pm-3m", "share_of_atoms": 0.667, "formation_energy_eV_per_atom": -1.167, "structure_is_from": "the Materials Project"}, {"formula": "YRh", "space_group": "Pm-3m", "share_of_atoms": 0.333, "formation_energy_eV_per_atom": -0.874, "structure_is_from": "the Materials Project"}], "energy_above_that_mixture_meV_per_atom": 124}, "notes_on_the_results": {"notes": ["No lower state came from starting with parallel spins."]}, "run_times": {"relaxation_and_ground_state": ["The learned potential PET-MAD, first guess at the structure, which DFT may not use (6 atoms): 10 s on 4 vCPUs (Intel Xeon).", "r²SCAN single point, 5 runs (6 atoms): from 9 s (96 k-points, spin-polarised) to 15 s (1,053 k-points) on 4 vCPUs (Intel Xeon), summing to 60 s.", "r²SCAN relaxation (6 atoms, 490 k-points, 6 steps): 16 s on 4 vCPUs (Intel Xeon).", "r²SCAN single point with band energies (6 atoms, 539 k-points, bands at 190 k-points): 14 s on 4 vCPUs (Intel Xeon).", "Together these used 6.7 vCPU-minutes."]}}